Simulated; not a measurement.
{"material": "amorphous Ta₀.₇Si₀.₃O₂.₃₅ on InGaAs₂", "family": "amorphous insulators on silicon, germanium and other cubic channels", "design": {"channel": "InGaAs2", "host": "Ta", "guest": "Si", "share": 0.3, "nitrogen": 0}, "what": "one periodic stack of amorphous Ta₀.₇Si₀.₃O₂.₃₅ and InGaAs₂(001), with two interfaces", "formula": "Ga24In24Ta30As40O113Si13", "method": "A stack is periodic, with two abrupt interfaces on InGaAs₂(001), and has no native oxide, interlayer, hydrogen or fixed charge. Both of the channel's faces end in Ga and In. The insulator has just enough extra anions to take the electrons of the faces' cut bonds. The channel is an unstrained, ordered cell of eight atoms, and not a random alloy. The insulator was melted and quenched between the faces by the learned potential PET-MAD, with every mass set to 25 u, under restraints that keep the channel whole, its back bonds free of anions, the anions apart and the film unpolarised. Then r²SCAN relaxed it for up to about eight steps at one k-point, with the channel's inner planes held, and lined up the two sides by the potentials at their atoms. The insulator's edges are medians over 6 cells of the glass alone, which PET-MAD quenched and r²SCAN relaxed. They are from PBE0 with 1/ε∞ of exact exchange, in one snapshot of PET-MAD's zero-point and 300 K vibrations. The channel's edges are HSE06's at r²SCAN's lattice, with the valence edge raised as spin–orbit coupling raises r²SCAN's. The code is our DFT code, but for the channel's lattice and spin–orbit shift and the glass's ε∞, which are VASP's.", "check_against_measurements": {"summary": "This method failed its check, against internal photoemission from one group on 12 channels and photoemission from seven groups on silicon. Between channels, a change in the insulator's conduction edge over the channel's valence edge was 0.68 eV off (root mean square), where 0.5 was allowed and predicting no change gives 0.70. A change of insulator was 0.69 eV off for electrons, against 0.64, and 0.87 for holes, against 0.92. Without silica, both were about twice as far off as predicting no change. Against internal photoemission, the conduction edges of insulators other than silica lay 0.5 eV too low on silicon, on average, and 0.5 eV too high on germanium. Barriers for holes were 0.7 eV too high on average, and Al₂O₃'s and HfO₂'s on silicon 0.9 to 2.3 eV too high. Nine of the alloy channels weren't compared, SiGe among them. The channel's gap, which the barrier for electrons subtracts, is unchecked, as are the density, the permittivity and the bonds.", "properties": {}}, "caveats": ["The potential feels no long-range field, and it sets where the ions near the interface end up, and so the interface's dipole. Melting eight pairs again in r²SCAN moved their mean barriers by up to 0.7 eV, and the standard errors leave that out.", "A stack has a gap if r²SCAN gives it over 0.3 eV at its one k-point. The others are averaged in, and the mean is unsound if they are the majority.", "By our own rule, a cell is partly crystallised if its cations' strongest Bragg peak is over half a perfect crystal's. Glassy ones have 0.15 to 0.4 of it, and some lie between.", "The hybrid's gaps of these glasses can miss those of real films by about 2 eV either way. Silica's is 9.9 eV against a measured 8.9 (Afanas'ev and Stesmans, 2000)."], "this_stack": {"electron_barrier_ev": 2.995, "hole_barrier_ev": 2.67, "r2scan_gap_at_one_k_point_ev": 1.102}, "mean_of_all_stacks": {"electron_barrier_ev": 2.303, "hole_barrier_ev": 3.362, "percent_with_a_gap": 100.0}, "partly_crystallised": false, "strongest_bragg_peak_of_the_cations": 0.371, "mean_atom_of_the_channel_faces": {"bonds_to_insulator_anions": 2.062, "bonds_to_insulator_cations": 0.0, "bonds_along_the_face": 0.0, "share_with_under_four_bonds": 0.188}, "largest_force_left_ev_angstrom": 0.063, "quench_ps": 13.8, "structure_from_learned_potential": {"lattice_angstrom": [[11.782, 0.0, 0.0], [0.0, 11.782, 0.0], [0.0, 0.0, 33.611]], "sites_fractional": [["Ga", 0.9734, 0.9719, 0.425], ["In", 0.2337, 0.2513, 0.4494], ["Ga", 0.0217, 0.5179, 0.438], ["In", 0.2471, 0.7287, 0.4554], ["Ga", 0.4964, 0.0284, 0.4286], ["In", 0.7365, 0.229, 0.444], ["Ga", 0.508, 0.5055, 0.4289], ["In", 0.7746, 0.7831, 0.4387], ["As", 0.1235, 0.378, 0.3962], ["As", 0.3648, 0.1427, 0.3917], ["As", 0.1322, 0.8629, 0.3993], ["As", 0.3761, 0.6303, 0.3952], ["As", 0.6249, 0.3682, 0.3947], ["As", 0.8819, 0.1312, 0.3927], ["As", 0.615, 0.8821, 0.3948], ["As", 0.8905, 0.6341, 0.3968], ["Ga", 0.0047, 0.2551, 0.3512], ["In", 0.249, 0.9981, 0.3507], ["Ga", 0.0057, 0.7513, 0.3516], ["In", 0.2525, 0.4998, 0.35], ["Ga", 0.4969, 0.2511, 0.3499], ["In", 0.7497, 0.001, 0.3493], ["Ga", 0.5004, 0.7532, 0.3514], ["In", 0.7573, 0.5059, 0.3516], ["As", 0.1151, 0.125, 0.3067], ["As", 0.385, 0.375, 0.3067], ["As", 0.1151, 0.625, 0.3067], ["As", 0.385, 0.875, 0.3067], ["As", 0.6151, 0.125, 0.3067], ["As", 0.885, 0.375, 0.3067], ["As", 0.6151, 0.625, 0.3067], ["As", 0.885, 0.875, 0.3067], ["Ga", 0.0, 0.0, 0.2629], ["In", 0.25, 0.25, 0.2629], ["Ga", 0.0, 0.5, 0.2629], ["In", 0.25, 0.75, 0.2629], ["Ga", 0.5, 0.0, 0.2629], ["In", 0.75, 0.25, 0.2629], ["Ga", 0.5, 0.5, 0.2629], ["In", 0.75, 0.75, 0.2629], ["As", 0.1151, 0.375, 0.2191], ["As", 0.385, 0.125, 0.2191], ["As", 0.1151, 0.875, 0.2191], ["As", 0.385, 0.625, 0.2191], ["As", 0.6151, 0.375, 0.2191], ["As", 0.885, 0.125, 0.2191], ["As", 0.6151, 0.875, 0.2191], ["As", 0.885, 0.625, 0.2191], ["Ga", 0.0, 0.25, 0.1753], ["In", 0.25, 0.0, 0.1753], ["Ga", 0.0, 0.75, 0.1753], ["In", 0.25, 0.5, 0.1753], ["Ga", 0.5, 0.25, 0.1753], ["In", 0.75, 0.0, 0.1753], ["Ga", 0.5, 0.75, 0.1753], ["In", 0.75, 0.5, 0.1753], ["As", 0.1151, 0.125, 0.1314], ["As", 0.385, 0.375, 0.1314], ["As", 0.1151, 0.625, 0.1314], ["As", 0.385, 0.875, 0.1314], ["As", 0.6151, 0.125, 0.1314], ["As", 0.885, 0.375, 0.1314], ["As", 0.6151, 0.625, 0.1314], ["As", 0.885, 0.875, 0.1314], ["Ga", 0.9975, 0.007, 0.0857], ["In", 0.2359, 0.2663, 0.0872], ["Ga", 0.9939, 0.5029, 0.0849], ["In", 0.242, 0.7553, 0.0866], ["Ga", 0.4976, 0.0024, 0.0929], ["In", 0.7595, 0.2496, 0.0858], ["Ga", 0.5, 0.4983, 0.0892], ["In", 0.7433, 0.7568, 0.0904], ["As", 0.1188, 0.3892, 0.0329], ["As", 0.3782, 0.1255, 0.0549], ["As", 0.1128, 0.8869, 0.0407], ["As", 0.3791, 0.6199, 0.0464], ["As", 0.6235, 0.386, 0.0458], ["As", 0.9058, 0.142, 0.0378], ["As", 0.6168, 0.8942, 0.0488], ["As", 0.8727, 0.6388, 0.045], ["Ga", 0.0835, 0.2284, 0.9817], ["In", 0.279, 0.0009, 0.0029], ["Ga", 0.9559, 0.795, 0.0036], ["In", 0.2322, 0.5499, 0.9907], ["Ga", 0.5006, 0.2442, 0.0161], ["In", 0.7373, 0.0344, 0.0056], ["Ga", 0.4954, 0.7633, 0.0148], ["In", 0.726, 0.5363, 0.9995], ["O", 0.1994, 0.7516, 0.5155], ["O", 0.6638, 0.1468, 0.8519], ["Ta", 0.3664, 0.5767, 0.5858], ["O", 0.0558, 0.2866, 0.931], ["O", 0.4298, 0.6971, 0.9316], ["Ta", 0.7508, 0.551, 0.8894], ["Ta", 0.6109, 0.5997, 0.6585], ["Si", 0.6584, 0.0071, 0.8568], ["O", 0.8258, 0.7118, 0.7745], ["O", 0.4396, 0.482, 0.8851], ["O", 0.7155, 0.0416, 0.9434], ["Ta", 0.4814, 0.9304, 0.7849], ["Ta", 0.5347, 0.4573, 0.7522], ["Si", 0.4359, 0.9766, 0.5154], ["Ta", 0.753, 0.0367, 0.7211], ["O", 0.8994, 0.3245, 0.5588], ["O", 0.3146, 0.7613, 0.688], ["Ta", 0.3904, 0.7104, 0.7355], ["O", 0.8735, 0.1075, 0.6906], ["O", 0.5394, 0.7117, 0.7034], ["Si", 0.787, 0.5843, 0.7854], ["O", 0.4471, 0.5088, 0.8023], ["O", 0.2011, 0.0245, 0.8742], ["O", 0.2712, 0.4546, 0.9394], ["O", 0.401, 0.0591, 0.9542], ["O", 0.401, 0.324, 0.9844], ["Ta", 0.5414, 0.7334, 0.5075], ["Si", 0.8938, 0.3665, 0.7624], ["O", 0.7192, 0.9495, 0.6696], ["O", 0.0009, 0.6895, 0.9676], ["Si", 0.0883, 0.1929, 0.7442], ["O", 0.1882, 0.1176, 0.9649], ["O", 0.6152, 0.9516, 0.8162], ["O", 0.0442, 0.0882, 0.6241], ["O", 0.8187, 0.3488, 0.7219], ["O", 0.1245, 0.5949, 0.4706], ["Ta", 0.8035, 0.2498, 0.6783], ["Ta", 0.0509, 0.6182, 0.6223], ["Ta", 0.9737, 0.2036, 0.8808], ["O", 0.4905, 0.6242, 0.6253], ["O", 0.6679, 0.5481, 0.7651], ["Ta", 0.8136, 0.4138, 0.5953], ["O", 0.5793, 0.3067, 0.5119], ["Ta", 0.4253, 0.378, 0.9328], ["O", 0.0278, 0.0857, 0.7655], ["O", 0.1588, 0.2836, 0.6318], ["O", 0.9178, 0.6845, 0.6531], ["O", 0.3004, 0.8776, 0.914], ["Si", 0.5445, 0.6297, 0.9406], ["O", 0.2855, 0.2726, 0.9063], ["O", 0.2044, 0.9207, 0.7308], ["O", 0.3078, 0.5506, 0.5317], ["Ta", 0.5702, 0.4595, 0.5318], ["O", 0.8074, 0.0804, 0.7728], ["Ta", 0.2462, 0.8608, 0.8552], ["O", 0.5344, 0.2614, 0.9218], ["O", 0.0936, 0.2301, 0.4866], ["O", 0.0739, 0.5246, 0.9116], ["O", 0.4245, 0.1137, 0.8849], ["O", 0.5777, 0.1445, 0.4593], ["O", 0.4638, 0.4368, 0.5702], ["O", 0.6089, 0.349, 0.798], ["Si", 0.4965, 0.2066, 0.4946], ["O", 0.3506, 0.4675, 0.6326], ["O", 0.9032, 0.8851, 0.6093], ["O", 0.1973, 0.5558, 0.5922], ["O", 0.4305, 0.8899, 0.7294], ["O", 0.6842, 0.7226, 0.4858], ["O", 0.9356, 0.4923, 0.6131], ["O", 0.0821, 0.3053, 0.8583], ["O", 0.9174, 0.9086, 0.7979], ["Ta", 0.583, 0.8635, 0.6875], ["O", 0.7426, 0.3016, 0.6293], ["O", 0.5248, 0.6282, 0.5491], ["O", 0.2299, 0.4752, 0.8528], ["O", 0.8817, 0.9052, 0.4589], ["O", 0.0164, 0.3083, 0.7548], ["Ta", 0.8566, 0.9596, 0.9225], ["O", 0.68, 0.4107, 0.8737], ["Si", 0.9271, 0.0449, 0.7945], ["O", 0.3342, 0.7121, 0.8514], ["O", 0.5756, 0.9776, 0.8941], ["O", 0.3836, 0.2693, 0.4794], ["O", 0.4316, 0.0866, 0.7704], ["O", 0.2825, 0.3311, 0.7025], ["O", 0.3759, 0.8411, 0.9866], ["Ta", 0.2294, 0.4057, 0.6586], ["O", 0.5381, 0.8858, 0.5258], ["O", 0.376, 0.9238, 0.827], ["O", 0.0994, 0.1724, 0.6969], ["O", 0.2479, 0.7201, 0.7636], ["O", 0.0022, 0.8948, 0.6743], ["O", 0.6939, 0.7484, 0.6603], ["O", 0.7688, 0.5742, 0.8326], ["Ta", 0.3587, 0.1959, 0.7362], ["O", 0.9303, 0.4299, 0.4694], ["O", 0.4067, 0.975, 0.4684], ["O", 0.9493, 0.2788, 0.6541], ["O", 0.5211, 0.4986, 0.954], ["Si", 0.2482, 0.8283, 0.5529], ["O", 0.8908, 0.6356, 0.8911], ["O", 0.5877, 0.4825, 0.6974], ["O", 0.4675, 0.9155, 0.6564], ["O", 0.6756, 0.1692, 0.7041], ["Ta", 0.8621, 0.8314, 0.6596], ["O", 0.9495, 0.1033, 0.8376], ["O", 0.8358, 0.3068, 0.8013], ["O", 0.1131, 0.7585, 0.6299], ["O", 0.846, 0.2255, 0.4894], ["O", 0.476, 0.7654, 0.7821], ["Ta", 0.2899, 0.1062, 0.9103], ["O", 0.8914, 0.5008, 0.7713], ["O", 0.5855, 0.14, 0.9876], ["Ta", 0.067, 0.9248, 0.6208], ["Ta", 0.1449, 0.576, 0.5323], ["Si", 0.1587, 0.8258, 0.7621], ["Si", 0.326, 0.7784, 0.9455], ["O", 0.2175, 0.9565, 0.6437], ["Ta", 0.0271, 0.6882, 0.9127], ["Ta", 0.158, 0.3984, 0.8976], ["O", 0.0293, 0.6433, 0.5643], ["O", 0.627, 0.6465, 0.9023], ["Ta", 0.546, 0.0998, 0.9307], ["O", 0.9535, 0.8416, 0.9113], ["O", 0.8567, 0.8997, 0.9789], ["Ta", 0.9695, 0.3163, 0.5059], ["O", 0.3514, 0.092, 0.6954], ["O", 0.0337, 0.7767, 0.752], ["O", 0.7169, 0.4674, 0.5518], ["O", 0.4716, 0.3121, 0.7411], ["O", 0.3263, 0.9346, 0.5393], ["O", 0.7808, 0.9589, 0.8722], ["O", 0.8433, 0.2773, 0.8802], ["Ta", 0.3644, 0.5569, 0.8448], ["O", 0.1221, 0.5231, 0.6652], ["O", 0.5449, 0.5301, 0.4803], ["O", 0.7147, 0.5247, 0.6274], ["O", 0.2159, 0.201, 0.7627], ["O", 0.2179, 0.6986, 0.9556], ["O", 0.9535, 0.0841, 0.9215], ["O", 0.6026, 0.6822, 0.9813], ["O", 0.4727, 0.1062, 0.527], ["O", 0.1321, 0.7563, 0.8774], ["O", 0.8427, 0.8763, 0.7241], ["O", 0.4096, 0.5528, 0.7334], ["Si", 0.0619, 0.1994, 0.651], ["Ta", 0.7066, 0.2975, 0.8353], ["O", 0.1598, 0.8738, 0.8081], ["Ta", 0.3105, 0.9264, 0.6858], ["O", 0.3248, 0.7392, 0.5795], ["O", 0.1379, 0.8924, 0.5711], ["O", 0.6211, 0.9458, 0.7374], ["Si", 0.9057, 0.8161, 0.762], ["O", 0.7713, 0.5041, 0.9426], ["O", 0.419, 0.7367, 0.4746], ["O", 0.0842, 0.4332, 0.5275]]}, "structure_after_r2scan": {"lattice_angstrom": [[11.782, 0.0, 0.0], [0.0, 11.782, 0.0], [0.0, 0.0, 33.611]], "sites_fractional": [["Ga", 0.9678, 0.9747, 0.4252], ["In", 0.2263, 0.2366, 0.4487], ["Ga", 0.0183, 0.5062, 0.4376], ["In", 0.2393, 0.7177, 0.4549], ["Ga", 0.4905, 0.0166, 0.4271], ["In", 0.7249, 0.2239, 0.4443], ["Ga", 0.5019, 0.5021, 0.4281], ["In", 0.7724, 0.7769, 0.4377], ["As", 0.1225, 0.3707, 0.3954], ["As", 0.3615, 0.1362, 0.3909], ["As", 0.1252, 0.8601, 0.4002], ["As", 0.3734, 0.6307, 0.3944], ["As", 0.6183, 0.3635, 0.3946], ["As", 0.8776, 0.1339, 0.3929], ["As", 0.613, 0.8762, 0.3938], ["As", 0.8902, 0.6287, 0.3966], ["Ga", 0.0023, 0.2527, 0.3508], ["In", 0.2434, 0.992, 0.3509], ["Ga", 0.0028, 0.7494, 0.3517], ["In", 0.2502, 0.4972, 0.3502], ["Ga", 0.4931, 0.2471, 0.3497], ["In", 0.7485, 0.9997, 0.3498], ["Ga", 0.4989, 0.7507, 0.3505], ["In", 0.7536, 0.502, 0.3524], ["As", 0.1151, 0.125, 0.3067], ["As", 0.385, 0.375, 0.3067], ["As", 0.1151, 0.625, 0.3067], ["As", 0.385, 0.875, 0.3067], ["As", 0.6151, 0.125, 0.3067], ["As", 0.885, 0.375, 0.3067], ["As", 0.6151, 0.625, 0.3067], ["As", 0.885, 0.875, 0.3067], ["Ga", 0.0, 0.0, 0.2629], ["In", 0.25, 0.25, 0.2629], ["Ga", 0.0, 0.5, 0.2629], ["In", 0.25, 0.75, 0.2629], ["Ga", 0.5, 0.0, 0.2629], ["In", 0.75, 0.25, 0.2629], ["Ga", 0.5, 0.5, 0.2629], ["In", 0.75, 0.75, 0.2629], ["As", 0.1151, 0.375, 0.2191], ["As", 0.385, 0.125, 0.2191], ["As", 0.1151, 0.875, 0.2191], ["As", 0.385, 0.625, 0.2191], ["As", 0.6151, 0.375, 0.2191], ["As", 0.885, 0.125, 0.2191], ["As", 0.6151, 0.875, 0.2191], ["As", 0.885, 0.625, 0.2191], ["Ga", 0.0, 0.25, 0.1753], ["In", 0.25, 0.0, 0.1753], ["Ga", 0.0, 0.75, 0.1753], ["In", 0.25, 0.5, 0.1753], ["Ga", 0.5, 0.25, 0.1753], ["In", 0.75, 0.0, 0.1753], ["Ga", 0.5, 0.75, 0.1753], ["In", 0.75, 0.5, 0.1753], ["As", 0.1151, 0.125, 0.1314], ["As", 0.385, 0.375, 0.1314], ["As", 0.1151, 0.625, 0.1314], ["As", 0.385, 0.875, 0.1314], ["As", 0.6151, 0.125, 0.1314], ["As", 0.885, 0.375, 0.1314], ["As", 0.6151, 0.625, 0.1314], ["As", 0.885, 0.875, 0.1314], ["Ga", 0.0001, 0.0042, 0.0851], ["In", 0.2391, 0.2626, 0.0864], ["Ga", 0.9938, 0.5012, 0.085], ["In", 0.2459, 0.7515, 0.0859], ["Ga", 0.501, 0.9983, 0.0921], ["In", 0.7628, 0.2451, 0.0858], ["Ga", 0.5017, 0.496, 0.0889], ["In", 0.7476, 0.7519, 0.0896], ["As", 0.1204, 0.3798, 0.0308], ["As", 0.3787, 0.1177, 0.0537], ["As", 0.1167, 0.8821, 0.0397], ["As", 0.3814, 0.6139, 0.045], ["As", 0.6231, 0.3779, 0.0459], ["As", 0.9096, 0.1393, 0.0376], ["As", 0.6193, 0.8877, 0.0475], ["As", 0.8738, 0.63, 0.0434], ["Ga", 0.0981, 0.2197, 0.9786], ["In", 0.287, 0.9898, 0.0004], ["Ga", 0.9624, 0.7833, 0.0026], ["In", 0.2375, 0.538, 0.9886], ["Ga", 0.5037, 0.2339, 0.0152], ["In", 0.7445, 0.0263, 0.0052], ["Ga", 0.5021, 0.7533, 0.0133], ["In", 0.7273, 0.521, 0.9982], ["O", 0.1961, 0.731, 0.5159], ["O", 0.6738, 0.1319, 0.8514], ["Ta", 0.3662, 0.5555, 0.5862], ["O", 0.0681, 0.2779, 0.9285], ["O", 0.4403, 0.688, 0.9293], ["Ta", 0.7612, 0.5315, 0.8897], ["Ta", 0.6142, 0.583, 0.6575], ["Si", 0.6683, 0.9924, 0.8573], ["O", 0.8412, 0.6911, 0.7771], ["O", 0.4472, 0.4749, 0.8848], ["O", 0.7245, 0.0332, 0.9427], ["Ta", 0.4943, 0.9128, 0.7847], ["Ta", 0.5497, 0.4402, 0.7521], ["Si", 0.4334, 0.9565, 0.5136], ["Ta", 0.7634, 0.0181, 0.7228], ["O", 0.9006, 0.3109, 0.5573], ["O", 0.3264, 0.744, 0.6871], ["Ta", 0.4007, 0.6918, 0.7351], ["O", 0.8833, 0.0848, 0.6912], ["O", 0.5486, 0.693, 0.7026], ["Si", 0.8044, 0.5614, 0.7853], ["O", 0.4654, 0.4943, 0.8021], ["O", 0.2126, 0.014, 0.8713], ["O", 0.2762, 0.4413, 0.9373], ["O", 0.4103, 0.047, 0.9523], ["O", 0.4053, 0.3127, 0.9825], ["Ta", 0.5362, 0.7125, 0.5058], ["Si", 0.9099, 0.3463, 0.7621], ["O", 0.7294, 0.9305, 0.6708], ["O", 0.0126, 0.6782, 0.9669], ["Si", 0.1023, 0.1702, 0.7446], ["O", 0.1995, 0.1071, 0.9615], ["O", 0.6265, 0.9343, 0.8167], ["O", 0.0534, 0.0667, 0.6244], ["O", 0.833, 0.3275, 0.7219], ["O", 0.1222, 0.5819, 0.4696], ["Ta", 0.8157, 0.2291, 0.6787], ["Ta", 0.0516, 0.5961, 0.6236], ["Ta", 0.9866, 0.1899, 0.8802], ["O", 0.4913, 0.6062, 0.6252], ["O", 0.6852, 0.5306, 0.7637], ["Ta", 0.8127, 0.3959, 0.5947], ["O", 0.5717, 0.2907, 0.5099], ["Ta", 0.4322, 0.3661, 0.9313], ["O", 0.0394, 0.0646, 0.7659], ["O", 0.1707, 0.2604, 0.6325], ["O", 0.9204, 0.6636, 0.6545], ["O", 0.3081, 0.8666, 0.9124], ["Si", 0.552, 0.6174, 0.9393], ["O", 0.2977, 0.2615, 0.903], ["O", 0.2147, 0.9023, 0.729], ["O", 0.3076, 0.5304, 0.5316], ["Ta", 0.5666, 0.4429, 0.5314], ["O", 0.8199, 0.0606, 0.7742], ["Ta", 0.255, 0.8481, 0.8539], ["O", 0.5419, 0.2511, 0.9205], ["O", 0.081, 0.2103, 0.4824], ["O", 0.0839, 0.5143, 0.9065], ["O", 0.4371, 0.1004, 0.8828], ["O", 0.5694, 0.1324, 0.4573], ["O", 0.4623, 0.4169, 0.5704], ["O", 0.6261, 0.3332, 0.7961], ["Si", 0.4892, 0.1893, 0.494], ["O", 0.3532, 0.4493, 0.6333], ["O", 0.9079, 0.8661, 0.6108], ["O", 0.1978, 0.5326, 0.5922], ["O", 0.4431, 0.8718, 0.7282], ["O", 0.674, 0.7047, 0.4804], ["O", 0.9349, 0.4714, 0.6138], ["O", 0.0933, 0.2894, 0.8557], ["O", 0.9304, 0.8888, 0.799], ["Ta", 0.591, 0.8458, 0.6875], ["O", 0.7526, 0.2822, 0.6297], ["O", 0.524, 0.609, 0.5486], ["O", 0.2434, 0.4591, 0.8487], ["O", 0.8712, 0.9057, 0.4567], ["O", 0.0321, 0.2875, 0.7538], ["Ta", 0.8671, 0.9498, 0.9228], ["O", 0.6852, 0.3918, 0.8738], ["Si", 0.94, 0.0251, 0.7956], ["O", 0.3393, 0.699, 0.8501], ["O", 0.585, 0.9634, 0.8943], ["O", 0.3737, 0.2483, 0.4799], ["O", 0.4463, 0.0673, 0.7691], ["O", 0.2901, 0.3127, 0.7037], ["O", 0.3808, 0.8286, 0.9849], ["Ta", 0.2344, 0.3852, 0.6598], ["O", 0.5354, 0.8656, 0.5235], ["O", 0.3872, 0.908, 0.826], ["O", 0.1122, 0.1463, 0.6974], ["O", 0.2575, 0.7025, 0.7623], ["O", 0.0101, 0.873, 0.675], ["O", 0.6993, 0.7313, 0.6587], ["O", 0.7879, 0.5416, 0.8323], ["Ta", 0.3713, 0.1777, 0.7358], ["O", 0.9235, 0.4159, 0.4669], ["O", 0.4032, 0.957, 0.4665], ["O", 0.9617, 0.2556, 0.6551], ["O", 0.5275, 0.4872, 0.9536], ["Si", 0.2477, 0.8076, 0.5528], ["O", 0.8959, 0.6252, 0.8917], ["O", 0.5976, 0.4652, 0.6965], ["O", 0.478, 0.8984, 0.6552], ["O", 0.687, 0.1496, 0.7052], ["Ta", 0.8676, 0.812, 0.6609], ["O", 0.9632, 0.0845, 0.8383], ["O", 0.851, 0.2883, 0.8009], ["O", 0.1165, 0.7357, 0.63], ["O", 0.8356, 0.2155, 0.4888], ["O", 0.4867, 0.7471, 0.7813], ["Ta", 0.3015, 0.0947, 0.9075], ["O", 0.9095, 0.4815, 0.7694], ["O", 0.5916, 0.1314, 0.9866], ["Ta", 0.0728, 0.9032, 0.622], ["Ta", 0.1454, 0.5575, 0.5322], ["Si", 0.1692, 0.8088, 0.7609], ["Si", 0.3343, 0.7662, 0.9435], ["O", 0.2265, 0.9341, 0.6428], ["Ta", 0.0352, 0.6771, 0.9117], ["Ta", 0.169, 0.3872, 0.8938], ["O", 0.0303, 0.6212, 0.5654], ["O", 0.638, 0.6283, 0.9015], ["Ta", 0.5559, 0.0894, 0.93], ["O", 0.9625, 0.8309, 0.9117], ["O", 0.863, 0.8897, 0.9788], ["Ta", 0.9635, 0.3022, 0.5037], ["O", 0.3624, 0.0755, 0.6946], ["O", 0.0443, 0.7591, 0.7512], ["O", 0.7147, 0.4449, 0.5498], ["O", 0.4834, 0.2956, 0.7409], ["O", 0.3234, 0.9134, 0.5371], ["O", 0.7916, 0.9468, 0.8723], ["O", 0.8561, 0.2646, 0.8788], ["Ta", 0.3759, 0.5449, 0.8429], ["O", 0.1234, 0.4997, 0.6654], ["O", 0.538, 0.516, 0.4799], ["O", 0.7133, 0.5088, 0.6242], ["O", 0.23, 0.1772, 0.7631], ["O", 0.2271, 0.6837, 0.9518], ["O", 0.9652, 0.074, 0.9223], ["O", 0.6095, 0.6714, 0.98], ["O", 0.4705, 0.0857, 0.5255], ["O", 0.1368, 0.7481, 0.8758], ["O", 0.8518, 0.8557, 0.7255], ["O", 0.4212, 0.5348, 0.7335], ["Si", 0.0742, 0.1763, 0.6519], ["Ta", 0.7202, 0.2821, 0.8349], ["O", 0.1709, 0.8604, 0.8061], ["Ta", 0.3219, 0.9088, 0.6846], ["O", 0.3245, 0.7189, 0.5789], ["O", 0.1383, 0.8717, 0.5713], ["O", 0.633, 0.9244, 0.7381], ["Si", 0.9172, 0.7966, 0.7632], ["O", 0.7822, 0.4829, 0.9423], ["O", 0.4105, 0.7183, 0.475], ["O", 0.084, 0.4163, 0.523]]}, "definitions": "The barrier for holes is the channel's valence edge less the insulator's, and that for electrons is the insulator's conduction edge less the channel's. By our own rule, the glass's valence edge passes over one filled level for every 20 anions, which in oxides usually puts it 0.2 to 0.7 eV under the highest, and with nitrogen can put it further. Its conduction edge passes over up to as many empty levels that are spread over fewer than ten atoms.", "run_times": ["r²SCAN and HSE06 on the channel's crystal in our DFT code (8 atoms): 279 s on 16 vCPUs (AMD EPYC).", "melt, quench and vibrations of the glass with PET-MAD, 6 runs (104 atoms): 1,249 to 1,874 s each on 4 vCPUs (AMD EPYC, Intel Xeon).", "r²SCAN relaxation of the glass in our DFT code, 6 runs (104 atoms): 142 to 403 s each on 16 vCPUs (AMD EPYC, Intel Xeon).", "levels of the glass in our DFT code, once with HSE06 and twice with dielectric-dependent PBE0, 6 runs (104 atoms): 232 to 567 s each on 16 vCPUs (AMD EPYC, Intel Xeon).", "melt and quench of the insulator on the channel with PET-MAD, 10 runs (244 atoms): 853 to 1,326 s each on 16 vCPUs (AMD EPYC, Intel Xeon).", "r²SCAN relaxation of the stack in our DFT code, 10 runs (244 atoms): 240 to 508 s each on 16 vCPUs (AMD EPYC, Intel Xeon)."]}